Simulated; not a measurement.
{"formula": "CaYPtAu", "space_group": "Amm2", "property": "optical response and colour of a metal", "method": {"name": "r²SCAN", "program": "dft", "known_error": "In our tests on 21 metals, its reflectance near 633 nm missed the measured one by 4 percentage points in the median, but by 19 to 28 in copper, TiN and AuAl₂, and in an earlier test by 38 in VN."}, "notes": ["The spectrum is that of independent particles, without local fields or spin–orbit coupling. The free electrons' damping isn't calculated, but taken as 0.1 eV. The transitions between bands are smeared by 0.1 eV, and their lifetimes, which would smooth peaks and dips, are left out.", "A reflectance is a flat surface's at normal incidence, and the colour is that of its mirror reflection in daylight. They and ε are means over polarisations. The film is free-standing and has that mean ε, and the sunlight is AM1.5G. The sphere is far smaller than the wavelength, and a value for a range is a mean over photon energy. The dip is the lowest clear local minimum from 390 to 750 nm, and its place is only rough.", "r²SCAN puts the filled d bands of Au too high, so any transitions from them begin too low, in a true metal by some tenths of an eV.", "The lowest plasmon is taken as the first energy at which ε₁ rises through zero with an ε₂ under 2, or under 5 if that zero is sharp. The strongest peak of energy loss can lie far higher. Over 8 eV ε₁ often grazes zero, so the plasmon can be many eV wide, and another zero could have counted. Its energy hasn't been tested against measurement."], "structure": {"cell": {"a": 4.403, "b": 3.864, "c": 10.956}, "sites": [["Ca", "2a", 0, 0, 0], ["Y", "2b", 0.5, 0, 0.2798], ["Pt", "2a", 0, 0, 0.7299], ["Au", "2b", 0.5, 0, 0.5603]], "relaxed_in": "r²SCAN", "starting_structure": "a calculated one from the Alexandria database"}, "values": {"unscreened_plasma_energy_of_free_electrons_eV": 4.27, "least_unscreened_plasma_energy_over_polarisations_eV": 3.77, "polarisation_of_plasmon_and_onset": "along a", "lowest_plasmon_eV": 9.3, "interband_onset_eV": null, "reflectance_percent": {"450 nm": 46, "550 nm": 44, "633 nm": 44, "650 nm": 48}, "permittivity_at_633_nm": {"ε1": -1.0, "ε2": 8.9}, "dip_in_reflectance": {"wavelength_nm": 600, "reflectance_percent": 40}, "interband_ε2": {"0.5 eV": 42, "0.75 eV": 44, "1 eV": 32, "1.25 eV": 27, "1.5 eV": 16, "2 eV": 8.8, "3 eV": 9.8, "5 eV": 5.9}, "plasmonic_quality_−ε1/ε2_at_633_nm": 0.11, "colour_CIELAB": {"L*": 72, "a*": -1, "b*": -3, "C*": 4}, "sunlight_absorbed_by_an_opaque_piece_percent": 43, "daylight_through_a_10_nm_film_percent": 37, "width_of_hyperbolic_range_eV": 0.0, "absorption_of_a_small_sphere_in_water_um2_per_um3": {"400 to 700 nm": 22, "700 to 1350 nm": 7.0}, "mean_interband_ε2_from_800_to_2500_nm": 33}, "ground_state": {"method": "r²SCAN", "program": "dft", "energy_above_hull_meV_per_atom": 71, "magnetic_order": "none"}, "notes_on_the_results": {"notes": ["The free electrons' plasma energy is 4.27 eV (4.8 along a, 4.2 along b and 3.8 along c). The plasmon is given for light polarised along a, where the crystal conducts best. That polarisation's ε₁ first rises through zero at 1.98 eV, but with an ε₂ of 8.9 that is too damped to count as a plasmon. The lowest zero that is sharp, or has little loss, is the plasmon at 9.30 eV.", "Up to 8 eV, the mean ε₂ of the transitions between bands has local peaks of 48 at 0.6 eV and 13 at 2.5 eV. For light polarised along a, the ε₂ of the transitions between bands is already over 1 at 0.3 eV, the lowest energy that is looked at, so no onset is given. A clear window, in which it stays under 1 just above the plasmon, is looked for only where the plasmon lies under 5 eV.", "At 633 nm, by axis, ε is −0.59 + 8.8i along a, 0.49 + 10i along b and −2.9 + 7.6i along c. Depending on the polarisation, it reflects 42% along a, 42% along b and 48% along c, a contrast of 6 points.", "Between 0.5 and 5 eV, a small sphere of it in water absorbs with its most prominent peak at 1.94 eV, where its cross-section for each volume is 22 μm² per μm³ and ε is −3.5 + 7.6i for the polarisation that absorbs most. By 5 eV that cross-section has risen further, to 63. The sphere's plasmon needs ε₁ near −3.5 and a small ε₂.", "From 3.92 eV to 5.19 eV, ε₁ is negative for one polarisation and positive for another, and that is the widest of several such stretches. But to count as hyperbolic it has to be larger in size than ε₂ in both, and no such range is 0.05 eV wide. Within that stretch it comes nearest at 4.96 eV, where ε is −2.2 + 6.3i along a, 1.5 + 5.4i along b and 1.3 + 5.5i along c."]}, "run_times": {"this_property": ["r²SCAN single point with independent-particle optics (4 atoms, 648 k-points, 324-point k-mesh for the optics, 72 bands, k·p interpolation between the k-points): 74 s on 4 vCPUs (Intel Xeon)."]}}